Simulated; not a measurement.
{"formula": "Y2MnIr3", "space_group": "P6_3/mmc", "property": "magnetocrystalline anisotropy and orbital moments", "method": {"name": "r²SCAN with spin–orbit coupling, in the projected form, by second variation, summed by tetrahedra, without the spins' canting", "program": "dft", "known_error": "On 20 ferromagnetic metals in our tests, given their measured structures and orders, it had the measured easy direction for 16 and the anisotropy constant within a factor of two for 10, but another order can reverse its sign. r²SCAN has no unique form for spins that can tilt. On 60 random magnets with small cells, in the DFT code but with smearing, older PAW data and coarser k-meshes, the spin–orbit part in its multicollinear form, which we trust less, differed from the projected form's by a median of 21%, and had the other sign for 6."}, "notes": ["These values belong to the calculated collinear order, which may well not be the real one, and another order would have others.", "In the calculated order, spins are opposed in half of the Mn–Mn pairs at 4.11 Å and in 2/3 at 5.47 Å. The real crystal's pattern can be another.", "The anisotropy is for 0 K, and includes the dipolar energy. We haven't tested the orbital moments against measurements.", "The remaining notes are on the crystal's structure and ground state.", "A non-collinear magnetic order, of which none was calculated, may be lower.", "r²SCAN can give a metal moments that are too large, or that the real one lacks, and can choose the wrong order."], "caution": "Some of these results are doubtful; see the notes after them.", "structure": {"cell": {"a": 5.474, "c": 8.228}, "sites": [["Y", "4f", "1/3", "2/3", 0.0638], ["Mn", "2a", 0, 0, 0], ["Ir", "6h", 0.8312, 0.6624, 0.25]], "relaxed_in": "r²SCAN", "starting_structure": "a calculated one from the Alexandria database"}, "values": {"anisotropy_constant_MJ_per_m3": 0.65, "anisotropy_energy_meV_per_magnetic_atom": 0.44, "easy_axis": "c", "hard_axis": "a", "direction_is_clear_of_the_k_point_error": false, "orbital_moments_μB": {"spins along c": {"Y": -0.005, "Mn": 0.018, "Ir": -0.01}, "spins along [120]": {"Y": -0.007, "Mn": 0.073, "Ir": -0.009}}}, "ground_state": {"method": "r²SCAN", "program": "dft", "energy_above_hull_meV_per_atom": 18, "magnetic_order": "antiferromagnetic"}, "notes_on_the_results": {"notes": ["Spin–orbit coupling is added to the collinear state by second variation. In r²SCAN the spin moments within atomic spheres are Mn ±3.49; Ir ±0.09, ±0.06 and 0.00 μB.", "The easiest direction comes out as c. Spins along [120] cost 0.44 meV per magnetic atom more, and along a, the hardest, 3.05. The barrier between the first two is K = 0.65 MJ/m³, to within about 0.35 from the k-points and how they are summed. K is too near its error, so which direction is easier isn't settled. The order has less symmetry than the crystal, and this is for the domain whose spins are reversed by the shortest step along [110] and kept by that along a.", "In meV per magnetic atom, the energy along [120] less that along c is made of −0.041 from spin–orbit coupling in second variation with smearing, +0.462 from removing the smearing and +0.015 from the dipolar fields between the atoms (without a sample's shape). Half the change in each element's spin–orbit energy is Y +0.066, Mn −0.339, Ir +0.613. That splits what two elements cause together equally between them, and would add up to the first part if second order were exact. Here the shares add up to +0.339, which is far from it, so they are at best a rough guide to which element causes the anisotropy.", "Orbital moments are means over a site's atoms, projected on orthogonalised (Löwdin) atomic orbitals, in second variation, and positive where parallel to the atom's spin.", "The elements' parts add up to far more than the first part, as second order isn't enough, so second variation may be far off a self-consistent result.", "The dipolar part is summed over the spin density of the run without spin–orbit coupling. It leaves out each atom's field on itself, taking an atom to be all the points that lie nearest to it. With touching spheres as the atoms, it would be +0.01 meV per magnetic atom, in place of +0.02.", "In its projected form, r²SCAN sees the spin density only along the direction that is being tested, so a tilt of the spins away from that direction has no exchange field. Symmetry lets the spins cant when they lie along some of these directions. The projected form leaves out the energy of that canting, which can exceed the whole anisotropy, and reverse its sign.", "The finest k-mesh has 3,645 points. The directions' energies are summed on it by tetrahedra, which have no smearing but converge more slowly with the k-mesh. The density, the spin and orbital moments and the elements' shares have a Gaussian smearing of 0.1 eV. The PAW data and the cutoff, of 627 eV, are the defaults of the DFT code.", "The remaining notes are on the crystal's structure and ground state.", "The crystal lies 18 meV per atom above another structure of this formula, one built by analogy with a form of Y₂NiIr₃, in space group R-3m.", "In its magnetic order, a distortion shifts atoms by up to 0.03 Å, which is averaged out in the structure that is given."]}, "run_times": {"this_property": ["r²SCAN single point (24 atoms, 135 k-points, spin-polarised): 2.3 min on 16 vCPUs (Intel Xeon).", "NumPy and SciPy, dipolar sum over the spin density: 14 s on 16 vCPUs (Intel Xeon).", "r²SCAN single point with force-theorem magnetic anisotropy, continued from the converged state, 2 runs (24 atoms, 135 k-points, spin-polarised): 16 min (1,080-point k-mesh for the non-self-consistent bands) and 36 min (3,645-point k-mesh for the non-self-consistent bands) on 16 vCPUs (Intel Xeon).", "Together these used 14 vCPU-hours."]}}